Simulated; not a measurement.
{"formula": "Sr2UMoO6", "space_group": "P2_1/c", "property": "relaxed structure and formation energy", "method": {"name": "r²SCAN+U (U = 1 eV on uranium and 2.7 eV on Mo)", "program": "dft", "known_error": "On oxides and halides of Ce and uranium in our tests, it missed measured formation enthalpies by 0.04 eV per atom on average."}, "notes": ["A learned potential took the relaxation's first steps, and DFT finished it. No distortion of lower symmetry was looked for, except any that an order of spins or orbitals brings, so the crystal may be unstable against one.", "The values with spin–orbit coupling rest on a further run, with no atom moved and the spins started along c. All the others leave it out.", "The hull is built from a list of measured and predicted phases of these elements, in the same method. Most of those were relaxed by a learned potential and then loosely by DFT, which in a few left the potential's cell as it was.", "The energies of the metals with a U, and of O₂, F₂ and Cl₂, each have a shift that is fitted to measured formation enthalpies.", "A label such as O1 counts that element's sites, in the structure's order.", "Our list of phases has no other structure of this formula, so none was compared.", "The moments on uranium are the spins alone, without the orbital moment, which opposes the spin and is usually as large or larger. The real moments on uranium, and their order, may be quite different, or they may vanish.", "Uranium has no stable isotope, so this crystal is radioactive.", "The formation energy isn't corrected for spin–orbit coupling.", "The gap in r²SCAN+U may be too narrow, but a U on Mo or W can also open a gap in a crystal that is really a metal.", "r²SCAN+U can choose the wrong magnetic order, or give one to a crystal that really has none."], "caution": "Some of these results are doubtful; see the notes after them.", "values": {"formation_energy_eV_per_atom": -3.128, "energy_above_hull_meV_per_atom": 0, "band_gap_eV": 2.23, "gap_is_direct": false, "least_direct_gap_eV": 2.34, "density_g_per_cm3": 6.98, "volume_Å3_per_atom": 14.41, "magnetic_order": "ferromagnetic", "kind_of_order_is_decided_in_this_method": true, "net_moment_μB_per_formula_unit": 4.0, "band_gap_with_spin_orbit_eV": 2.07, "dimensions_of_bonding": 3, "is_polar": false, "nearest_neighbours_Å": {"Mo–O": 2.13, "U–O": 2.15, "Sr–O": 2.51}, "neighbours": {"Sr": "8 O at 2.51 to 2.97 Å [2 more O at 3.39 Å]", "U": "6 O at 2.15 Å [UO₆ octahedron]", "Mo": "6 O at 2.13 Å [MoO₆ octahedron]", "O1": "1 Mo at 2.13 Å, 1 U at 2.15 Å and 2 Sr at 2.51 and 2.64 Å", "O2": "1 Mo at 2.13 Å, 1 U at 2.15 Å and 3 Sr (1 at 2.54, 1 at 2.79 and 1 at 2.97 Å)", "O3": "1 Mo at 2.13 Å, 1 U at 2.15 Å and 3 Sr (1 at 2.54, 1 at 2.82 and 1 at 2.91 Å)"}, "shortest_distances_of_other_pairs_Å": {"Sr–Mo": 3.43, "Sr–U": 3.44}, "lowest_mixture_of_other_formulas": [{"formula": "Sr5U5O18", "space_group": "P-1", "share_of_atoms": 0.4, "formation_energy_eV_per_atom": -3.539, "structure_is_from": "the Materials Project"}, {"formula": "SrMoO3", "space_group": "P-1", "share_of_atoms": 0.357, "formation_energy_eV_per_atom": -2.637, "structure_is_from": "the Materials Project"}, {"formula": "Sr4U2O9", "space_group": "P2_1/c", "share_of_atoms": 0.214, "formation_energy_eV_per_atom": -3.45, "structure_is_from": "the Materials Project"}, {"formula": "Mo", "share_of_atoms": 0.029}], "energy_above_that_mixture_meV_per_atom": -32}, "structure": {"cell": {"a": 5.855, "b": 5.929, "c": 10.139, "beta": 125.04}, "sites": [["Sr", "4e", 0.2605, 0.039, 0.7512], ["U", "2a", 0, 0, 0], ["Mo", "2d", 0.5, 0, 0.5], ["O", "4e", 0.1665, 0.026, 0.2514], ["O", "4e", 0.257, 0.7093, 0.0464], ["O", "4e", 0.3356, 0.2103, 0.0429]], "relaxed_in": "r²SCAN+U (U = 1 eV on uranium and 2.7 eV on Mo)", "before_relaxation": {"source": "a calculated one from the Alexandria database", "space_group": "P2_1/c", "cell": {"a": 5.905, "b": 5.99, "c": 10.241, "beta": 125.04}, "sites": [["Sr", "4e", 0.2603, 0.0391, 0.7511], ["U", "2a", 0, 0, 0], ["Mo", "2d", 0.5, 0, 0.5], ["O", "4e", 0.1644, 0.0268, 0.2496], ["O", "4e", 0.2554, 0.7107, 0.0468], ["O", "4e", 0.3342, 0.2086, 0.0431]]}}, "notes_on_the_results": {"notes": ["Through its 8 O, Sr shares faces with 1 U and 1 Mo, edges with 4 Sr, 2 U and 2 Mo, and corners with 6 Sr, 1 U and 1 Mo. Through its 6 O, U shares faces with 2 Sr, edges with 4 Sr, and corners with 2 Sr and 6 Mo. Through its 6 O, Mo shares faces with 2 Sr, edges with 4 Sr, and corners with 2 Sr and 6 U.", "The formation energy is relative to fcc Sr (ferromagnetic in r²SCAN, unlike the real metal; the moments lower that metal by about 8 meV per Sr atom), uranium's fitted energy, Mo's fitted energy and O₂'s fitted energy.", "The lowest calculated mixture of competing phases rests on the fitted energy of Mo, with which that metal's compounds are usually off by 0.1 eV for each of its atoms, and seldom by over 0.3. Alloys and other metal-rich compounds of Mo are left out in r²SCAN+U, and one of them might lower the mixture.", "Occupations of the f and d shells' natural orbitals, out of 1 for each spin, with U = 2.7 eV on Mo and 1 eV on uranium: U, majority 1.00, 0.24, 0.23 × 2, 0.11, 0.10, 0.09 and minority 0.17, 0.16 × 2, 0.08 × 3, 0.00; Mo, majority 0.97 × 3, 0.30 × 2 and minority 0.26 × 2, 0.11 × 3. These 5f orbitals are found without spin–orbit coupling, which would mix them, so the real states are combinations of them.", "The electrons with a U may settle in several states, and this is the lowest that a search found in this cell.", "The band gap is indirect, from the zone-boundary point k = (0.5, 0.5, −0.5) to the zone-boundary point k = (0.5, 0, −0.5). Both edges of the gap belong to the majority spin. The least direct gap within one spin lies at a point near k = (0.26, 0.24, −0.24). Here k is in the reciprocal axes of the conventional cell."]}, "run_times": {"relaxation_and_ground_state": ["The learned potential PET-OMat, first guess at the structure, which DFT may not use (20 atoms): 12 s on 4 vCPUs (Intel Xeon).", "r²SCAN+U single point, 9 runs (20 atoms): from 15 s (24 k-points, spin-polarised, light settings) to 43 s (36 k-points, spin-polarised) on 4 vCPUs (AMD EPYC), summing to 4.1 min.", "r²SCAN+U single point, 21 runs (spin-polarised): from 9 s (20 atoms, 36 k-points, light settings) to 2.3 min (40 atoms, 80 k-points) on 16 vCPUs, summing to 11 min.", "r²SCAN+U search for the lowest filling of the orbitals, 2 runs (20 atoms, 8 k-points, spin-polarised, light settings): 10 s to 2.1 min each on 4 vCPUs (AMD EPYC).", "r²SCAN+U relaxation, 2 runs (20 atoms, spin-polarised): 58 s (36 k-points, 6 steps) and 4.7 min (160 k-points, 5 steps) on 16 vCPUs (AMD EPYC).", "r²SCAN+U single point with band energies, 4 runs (20 atoms, spin-polarised): from 19 s (24 k-points, bands at 16 k-points) to 65 s (160 k-points, bands at 81 k-points) on 16 vCPUs (AMD EPYC), summing to 3.1 min.", "r²SCAN+U+SOC single point with band energies, 2 runs (20 atoms, 24 k-points): 87 s (bands at 16 k-points) and 13 min (with a search for the band edges over many further k-points) on 16 vCPUs (AMD EPYC).", "Together these used 9.5 vCPU-hours."]}}